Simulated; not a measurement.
{"formula": "Hg3AsS4Cl", "space_group": "P6_3mc", "property": "relaxed structure and ground state", "method": {"name": "r²SCAN+D3", "program": "dft", "in_general": "The crystal is relaxed with density functional theory in a plane-wave PAW code, using r²SCAN+D3, with spin. That is r²SCAN, a meta-GGA functional, with the D3(BJ) correction for dispersion forces. DFT starts from a learned potential's guess (PET-MAD or PET-OMat) where that lies near the starting structure, and from the starting structure too where the guess goes far. A few collinear magnetic orders are tried wherever a moment survives, and the relaxation keeps the starting symmetry unless such an order lowers it. All this is at 0 K, for perfectly ordered crystals, without zero-point energy, spin–orbit coupling or a Hubbard U. D3 adds an attraction between pairs of atoms, whose strength goes by their elements and their numbers of neighbours. It is used with Becke–Johnson damping and without its three-body term. D4 has one, but its pair terms differ too, since they depend on charges and have other fitted numbers. In the binding between layers, chains or molecules, that difference outweighed the triples in about half of 38 crystals that we compared. For some elements the pairs' strength can change abruptly with the number of neighbours, which put steps of up to 75 meV per atom in the energies of their measured crystals as we scaled the cells. Such steps turned up with Cr, Mn, Fe, Co, Ni, Ge, Mo, Tc, Ru, Pd, In, Sn, W, Re, Tl and Pb, though seldom with some of them."}, "values": {"volume_Å3_per_atom": 24.2, "density_g_per_cm3": 6.41, "formation_energy_eV_per_atom": -0.34, "band_gap_eV": 1.69, "least_direct_gap_eV": 2.13, "magnetic_order": "none"}, "structure": {"cell": {"a": 7.487, "c": 8.974}, "sites": [["Hg", "6c", 0.4963, 0.5037, 0], ["As", "2a", 0, 0, 0.0203], ["S", "2b", "1/3", "2/3", 0.1401], ["S", "6c", 0.1483, 0.8517, 0.3835], ["Cl", "2b", "1/3", "2/3", 0.7171]], "relaxed_in": "r²SCAN+D3", "starting_structure": "a measured one from the Crystallography Open Database", "before_relaxation": {"space_group": "P6_3mc", "cell": {"a": 7.431, "c": 9.003}, "sites": [["Hg", "6c", 0.4959, 0.5041, 0], ["As", "2a", 0, 0, 0.0227], ["S", "2b", "1/3", "2/3", 0.1387], ["S", "6c", 0.1486, 0.8514, 0.3859], ["Cl", "2b", "1/3", "2/3", 0.7193]]}}, "measured": ["Measured at an unlisted temperature: a = 7.431 Å and c = 9.003 Å (Inorganic Chemistry, 2000; COD 4321633). The relaxed volume is 1.2% larger. In the measured cell, the relaxed fractional coordinates put every atom within 0.03 Å of its measured place."], "notes_on_the_results": {"notes": ["Relaxed Hg₃AsS₄Cl: space group P6_3mc, 18 atoms in the primitive cell, 24.20 Å³ per atom, 6.41 g/cm³", "Neighbours: Hg has 3 S (1 at 2.46 and 2 at 2.54 Å) and 2 Cl at 2.95 and 3.30 Å. As has 3 S at 2.28 Å [AsS₃ trigonal pyramid]. S1 has 3 Hg at 2.46 Å. S2 has 1 As at 2.28 Å and 2 Hg at 2.54 Å. Cl has 6 Hg (3 at 2.95 and 3 at 3.30 Å). The shortest Hg–Hg distance is 3.66 Å.", "Formation energy: −0.340 eV per atom, from solid Hg (space group R-3m), grey As (space group R-3m), orthorhombic S₈ (space group Fddd) and Cl₂ molecules.", "Magnetism: no moments survive from a start with parallel spins.", "Band gap (r²SCAN+D3): 1.69 eV, indirect, from K to a point near k = (0, 0, 0.27). The least direct gap is 2.13 eV, at a point near k = (0.03, 0.03, 0). Here k is in the reciprocal axes of the conventional cell."]}, "run_times": {"this_calculation": ["The learned potential PET-MAD, first guess at the structure, which DFT may not use (18 atoms): 10 s on 4 vCPUs (AMD EPYC).", "r²SCAN+D3 single point (18 atoms, 3×3×3 k-mesh, spin-polarised): 24 s on 4 vCPUs (AMD EPYC).", "r²SCAN+D3 relaxation (18 atoms, 3×3×3 k-mesh, 7 steps): 33 s on 4 vCPUs (AMD EPYC).", "r²SCAN+D3 relaxation (18 atoms, 5×5×5 k-mesh, 2 steps): 7 s on 16 vCPUs (AMD EPYC).", "r²SCAN+D3 single point with band energies (18 atoms, 3×3×3 k-mesh, bands at 34 k-points): 9 s on 16 vCPUs (AMD EPYC).", "r²SCAN+D3 single point with band energies, 2 runs (18 atoms, 3×3×3 k-mesh): 18 s (bands at 12 k-points) and 24 s (bands at 14 k-points) on 4 vCPUs (AMD EPYC).", "s-dftd3, D3 dispersion energies at several volumes (18 atoms): 1 s on 4 vCPUs (AMD EPYC).", "Together these used 12 vCPU-minutes."]}}